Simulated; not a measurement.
{"formula": "LiIO3", "space_group": "P4_2/n", "property": "electric field gradients and quadrupole couplings", "method": {"name": "r²SCAN", "program": "dft", "known_error": "In our tests on 74 crystals, 83 quadrupole couplings of various elements lay typically 10% from the measured ones, and within 25% four times in five, though small ones can be far off."}, "notes": ["The gradients are for atoms at rest. Vzz is the tensor's principal value of largest size. A coupling is the size of eQVzz/h, for the isotope's tabulated quadrupole moment Q (Stone, IAEA, INDC(NDS)-0833, 2021). A site's number counts its element's sites in the structure's order.", "Spin–orbit coupling is left out, which can move the gradients at and beside I. In our tests it moved some heavy elements' by next to nothing, and Bi's in Bi₂Se₃ by over half.", "The remaining notes are on the crystal's structure and ground state.", "The gap in r²SCAN is typically 20 to 30% too narrow, by our tests."], "structure": {"origin_choice": 2, "cell": {"a": 9.786, "c": 6.117}, "sites": [["Li", "8g", 0.069, 0.2282, 0.1017], ["I", "8g", 0.0328, 0.7424, 0.3823], ["O", "8g", 0.0556, 0.3431, 0.8384], ["O", "8g", 0.0823, 0.2977, 0.3948], ["O", "8g", 0.1192, 0.8338, 0.9364]], "relaxed_in": "r²SCAN", "starting_structure": "a measured one from the Crystallography Open Database"}, "values": {"sites": {"Li": {"Vzz_1e21_V_per_m2": 0.083, "asymmetry": 0.73, "isotope": "7Li", "quadrupole_coupling_size_MHz": 0.081, "highest_NQR_line_MHz": 0.044}, "I": {"Vzz_1e21_V_per_m2": -54.7, "asymmetry": 0.03, "Vzz_axis": "at 59° to its shortest bond (to O)", "isotope": "127I", "quadrupole_coupling_size_MHz": 909, "highest_NQR_line_MHz": 273}, "O1": {"Vzz_1e21_V_per_m2": 15.1, "asymmetry": 0.06, "isotope": "17O", "quadrupole_coupling_size_MHz": 9.37, "highest_NQR_line_MHz": 2.81}, "O2": {"Vzz_1e21_V_per_m2": 14.3, "asymmetry": 0.09, "isotope": "17O", "quadrupole_coupling_size_MHz": 8.86, "highest_NQR_line_MHz": 2.65}, "O3": {"Vzz_1e21_V_per_m2": 13.2, "asymmetry": 0.28, "isotope": "17O", "quadrupole_coupling_size_MHz": 8.2, "highest_NQR_line_MHz": 2.42}}}, "ground_state": {"method": "r²SCAN", "program": "dft", "energy_above_hull_meV_per_atom": 0, "magnetic_order": "none"}, "notes_on_the_results": {"notes": ["Among the atoms of I, Vzz lies along 4 different directions.", "By Löwdin's projections, I's p orbital along the axis of Vzz holds 1.19 electrons, and the two across it 0.84 each on average. These counts move charge from anions to cations, so they compare only between sites with like neighbours, and to about 0.03 electron. In our tests such counts followed large changes of a gradient, but not always those of about 10%."]}, "run_times": {"this_property": ["r²SCAN single point with electric field gradients (40 atoms, 72 k-points): 15 s on 16 vCPUs (Intel Xeon).", "r²SCAN single point (40 atoms, 72 k-points): 42 s on 16 vCPUs (Intel Xeon).", "Together these used 15 vCPU-minutes."]}}